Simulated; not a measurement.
{"formula": "ZrCoNi4", "space_group": "F-43m", "property": "magnetic ground state among collinear orders", "method": {"name": "r²SCAN", "program": "dft", "known_error": "On metals of V to Ni other than oxides and halides in our tests, it told rightly whether a magnet has a net moment or is an antiferromagnet in 82 of 96, made strong magnets' net moments 14% too large on average, and gave moments to 13 of 22 that have no magnetic order. Its competing phases and elements may have used any of our builds. Put on one zero, their energies agreed within 0.13 meV per atom in nine of ten, but about one magnetic run in fifty ended in another state."}, "notes": ["The moments are spins alone, and a site's is that within a sphere whose radius is about 0.4 of its atom's shortest bond.", "Moments that are too large can reverse the polarisation's sign, as they do in iron.", "r²SCAN puts the magnetic metals Cr, Fe and Co too low in energy beside many of their compounds, so one that has been made can seem unstable, most of all where that element is among its competing phases.", "In our tests r²SCAN made most magnetic metals' net moments too large, a few by over half. A weak moment can be several times too large, and even a large one may not be real."], "caution": "Some of these results are doubtful; see the notes after them.", "values": {"magnetic_order": "ferromagnetic", "kind_of_order_is_decided_in_this_method": true, "net_moment_μB_per_formula_unit": 2.63, "magnetisation_T": 0.41, "site_moments_μB": {"Zr": -0.15, "Co": 1.85, "Ni": 0.31}, "spin_polarisation_at_fermi_level_percent": -55, "list_of_orders": [{"order": "parallel spins", "energy_meV_per_magnetic_atom": 0}, {"order": "spins opposed in 1/4 of the Co–Co pairs at 4.72 Å and half at 6.67 Å", "energy_meV_per_magnetic_atom": 17.8}, {"order": "spins opposed in half of the Co–Co pairs at 4.72 Å and all at 6.67 Å", "energy_meV_per_magnetic_atom": 48}, {"order": "spins opposed in 2/3 of the Co–Co pairs at 4.72 Å and 1/3 at 6.67 Å", "energy_meV_per_magnetic_atom": 59}]}, "structure": {"cell": {"a": 6.672}, "sites": [["Zr", "4a", 0, 0, 0], ["Co", "4c", 0.25, 0.25, 0.25], ["Ni", "16e", 0.6239, 0.6239, 0.6239]], "relaxed_in": "r²SCAN", "starting_structure": "a calculated one from the Alexandria database"}, "ground_state": {"method": "r²SCAN", "program": "dft", "energy_above_hull_meV_per_atom": 29}, "notes_on_the_results": {"notes": ["By their coarse meshes of k-points, the list's energies can be several meV off.", "The polarisation is averaged over about 0.1 eV, and is negative since it favours the minority spin.", "This is the lowest state found from seven collinear starts. The list's distances and energies, per Co, are from rougher runs with fewer k-points, on the structure relaxed from parallel spins. With the full k-points, and relaxed only where that promised a gain, the best other state of short period (spins opposed in half of the pairs at 4.72 Å and all at 6.67 Å) lies 49 meV per Co higher. An order that turns over less often, as with two layers up and two down, or unevenly, as with one spin in four, lies closer to parallel spins, at +19.1 meV per Co with the full k-points, but isn't counted as the best other state. The list leaves out further states, from +62 up."]}}